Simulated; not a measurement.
{"formula": "MgNiF5", "space_group": "C2/c", "property": "refractive index and optical absorption", "method": {"name": "r²SCAN+U by independent particles, moved to HSE06's gap, without excitons, local fields, phonons or spin–orbit coupling", "program": "dft", "known_error": "We have no test on magnets, and in our tests on 54 other crystals with direct gaps over 1.2 eV, it missed the refractive index measured below the gap by 3% on average."}, "notes": ["The onsets share the error of HSE06's gap. In our tests on 44 magnetic insulators of 3d metals, HSE06 missed the measured gap, mostly an edge of absorption, by 0.7 eV on average, and was usually too wide.", "Coordinates of k are in the reciprocal axes of the conventional cell.", "The remaining notes are on the crystal's structure and ground state.", "In our tests on five chlorides and bromides, the gap in r²SCAN with a U was up to 1.5 eV too narrow. We have tested no fluoride, whose gap may be several eV too narrow.", "r²SCAN+U can choose the wrong magnetic order, or give one to a crystal that really has none."], "caution": "Some of these results are doubtful; see the notes after them.", "structure": {"cell": {"a": 8.341, "b": 5.854, "c": 7.425, "beta": 117.35}, "sites": [["Mg", "4e", 0, 0.466, 0.25], ["Ni", "4a", 0, 0, 0], ["F", "4e", 0, 0.122, 0.25], ["F", "8f", 0.0264, 0.3012, 0.9585], ["F", "8f", 0.2389, 0.0382, 0.6348]], "relaxed_in": "r²SCAN+U (U = 2.4 eV on Ni)", "starting_structure": "a calculated one from the Materials Project"}, "values": {"refractive_index_at_long_wavelengths": 1.57, "electronic_permittivity": 2.48, "refractive_index_at_589_nm": 1.6, "refractive_index_at_589_nm_by_polarisation": {"along c": 1.5, "perpendicular to the bc plane": 1.65, "along b": 1.67}, "birefringence_at_long_wavelengths": 0.145, "birefringence_at_589_nm": 0.167, "abbe_number": 24, "onset_of_direct_absorption_at_1_per_μm_eV": 3.61, "onset_above_band_gap_eV": 0.25, "onset_of_direct_absorption_at_10_per_μm_eV": 4.6, "direct_absorption_at_589_nm_per_μm": 0, "efficiency_of_an_ideal_solar_cell_0.5_μm_thick_by_direct_absorption_percent": 0.8}, "ground_state": {"method": "r²SCAN+U", "program": "dft", "energy_above_hull_meV_per_atom": 43, "magnetic_order": "antiferromagnetic"}, "notes_on_the_results": {"notes": ["Every transition is moved up by 1.87 eV, which makes the least direct gap 3.55 eV, as in HSE06. The band gap in HSE06 is 3.36 eV, and without phonons nothing is absorbed between the two.", "The transition across r²SCAN+U's least direct gap, at the zone-boundary point k = (1, 0, −0.5), is forbidden or nearly so: its Kane energy 2|p|²/m is under 0.01 eV. No transition at that point up to 3.0 eV higher has a mean Kane energy of 1 eV.", "The polarisations' onsets lie close together: their spread, from where one reaches 1 per μm to where all do, is 0.07 eV.", "Up to 11 eV, the mean ε₂, smoothed by 0.1 eV, has peaks of 1.3 at 4.8 eV, 1.9 at 6.0 eV, 2.6 at 6.9 eV and 1.6 at 8.4 eV.", "The shift exceeds the gap that it corrects, so the strength of the absorption near the edge is uncertain. Where that absorption is strong, the index is uncertain too, even at long wavelengths. In a magnet one shift for all transitions is crude, and those within an ion's own shell, which colour many such crystals, are missing."]}, "run_times": {"this_property": ["HSE06 single point with band energies (14 atoms, 48 k-points, bands at 3 k-points, spin-polarised): 57 s on 16 vCPUs (AMD EPYC).", "r²SCAN+U single point with independent-particle optics (14 atoms, 252 k-points, 111 bands, k·p interpolation between the k-points, spin-polarised): 67 s on 16 vCPUs (AMD EPYC).", "r²SCAN+U single point with independent-particle optics (14 atoms, 252 k-points, 1 k-point for the optics, 30 empty bands, spin-polarised): 1.7 min on 16 vCPUs (AMD EPYC).", "Together these used 60 vCPU-minutes."]}}